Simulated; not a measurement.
{"formula": "GaTe", "space_group": "R3m", "property": "refractive index and optical absorption", "method": {"name": "r²SCAN+rVV10 by independent particles, moved to HSE06's gap, without excitons, local fields, phonons or spin–orbit coupling", "program": "dft", "known_error": "In our tests on 54 crystals with direct gaps over 1.2 eV, it missed the refractive index measured below the gap by 3% on average, while Abbe numbers were about a quarter too high, and absorption near the edge was often only half the measured."}, "notes": ["Local fields would lower the index and the absorption most for light polarised perpendicular to its layers. In our tests on four layered semiconductors, that index less the one within the layers was 0.2 to 0.6 too high, so a large birefringence may be half the real one, and a small one many times too small or of the wrong sign. If p, d or f levels of Te form a band edge, spin–orbit coupling mixes them, which can shrink the spread between polarisations.", "Coordinates of k are in the reciprocal axes of the conventional cell.", "The remaining notes are on the crystal's structure and ground state.", "Without spin–orbit coupling, a narrow gap in r²SCAN+rVV10 of a compound of Sb, Te, Hg or Tl can be too wide as well as too narrow."], "caution": "Some of these results are doubtful; see the notes after them.", "structure": {"cell": {"a": 4.071, "c": 25.381}, "sites": [["Ga", "3a", 0, 0, 0], ["Ga", "3a", 0, 0, 0.0956], ["Te", "3a", 0, 0, 0.2839], ["Te", "3a", 0, 0, 0.4785]], "relaxed_in": "r²SCAN+rVV10", "starting_structure": "a calculated one from the Alexandria database"}, "values": {"refractive_index_at_long_wavelengths": 2.98, "electronic_permittivity": 8.88, "refractive_index_at_589_nm": 3.36, "refractive_index_at_589_nm_by_polarisation": {"across c": 3.41, "along c": 3.27}, "birefringence_at_long_wavelengths": 0.117, "birefringence_at_589_nm": 0.135, "abbe_number": null, "onset_of_direct_absorption_at_1_per_μm_eV": 1.97, "onset_above_band_gap_eV": 0.99, "onset_of_direct_absorption_at_10_per_μm_eV": 2.89, "direct_absorption_at_589_nm_per_μm": 1.1, "efficiency_of_an_ideal_solar_cell_0.5_μm_thick_by_direct_absorption_percent": 12.4}, "measured": ["Measured on GaTe (C2/m): electronic permittivity 6.2."], "ground_state": {"method": "r²SCAN+rVV10", "program": "dft", "energy_above_hull_meV_per_atom": 0, "magnetic_order": "none"}, "notes_on_the_results": {"notes": ["Every transition is moved up by 0.33 eV, which makes the least direct gap 1.44 eV, as in HSE06. The band gap in HSE06 is 0.98 eV, and without phonons nothing is absorbed between the two.", "The transition across r²SCAN+rVV10's least direct gap, at the zone-boundary point k = (0, 0, 1.5), is allowed: its Kane energy 2|p|²/m is 2.65 eV, as a mean over polarisations (0.00 across c and 8.0 along c).", "Direct absorption that is under 1 per μm, but can still matter in a thick piece, begins at the least direct gap of 1.44 eV.", "Some polarisation reaches 1 per μm at 1.49 eV, and at 2.53 eV all of them do, a spread of 1.04 eV. By axis, it is first reached at 2.53 eV across c and 1.49 eV along c.", "Up to 8 eV, the mean ε₂, smoothed, has peaks of 23 at 4.1 eV and 11 at 6.0 eV.", "Light of 589 nm lies above the direct gap, so the index there is the real part of a complex one, which we haven't tested and which can change fast with the wavelength. The mean index rises by 0.4082 from 656 to 486 nm, for an Abbe number of 5.8, which doesn't count, since the crystal absorbs at or near those wavelengths.", "Sunlight (AM1.5G) offers 49.2 mA/cm² above the band gap of 0.98 eV, of which a film 500 nm thick on a mirror, with no reflection at its front, absorbs 20.1 by direct transitions. With only the radiative loss of a perfect absorber with that gap, a film's efficiency would be 12.4%. With so indirect a gap a real film also absorbs with a phonon's help, as silicon does, and could be far more efficient.", "Spin–orbit coupling, which is left out, narrows the least direct gap by 0.11 eV, and may move the onsets by as much.", "The onsets share the error of HSE06's gap. In our tests on 27 semiconductors to which it gave under 1 eV, HSE06 missed the measured gap by 0.2 eV on average."]}, "run_times": {"this_property": ["HSE06 single point with band energies (4 atoms, 196 k-points, bands at 3 k-points): 25 s on 16 vCPUs (AMD EPYC).", "r²SCAN+rVV10 single point with independent-particle optics, 2 runs (4 atoms, 338 k-points): 17 s (1 k-point for the optics, 8 empty bands) and 11 min (22 empty bands) on 4 vCPUs (AMD EPYC).", "Together these used 50 vCPU-minutes."]}}